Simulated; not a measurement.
{"formula": "AgAlSeS", "space_group": "I2_12_12_1", "property": "Raman spectrum", "method": {"name": "harmonic modes at Γ, from force constants, Born charges and Raman tensors by perturbation theory in r²SCAN, with Placzek's formula for a powder's areas at 532 nm and 300 K, off resonance", "program": "The DFT code, with our own scripts for the modes, their symmetries and their areas", "known_error": "In our tests on 40 insulators, half of 110 measured Raman lines were met within 1.4%, and nine in ten within 7%; the line of largest area was the one that is measured strongest in 8 of 10 crystals (whose spectra we took from memory), and no efficiency was set against a measured one."}, "notes": ["Strongest means of largest area. Widths aren't calculated, and a narrow line may stand taller.", "Only a few kinds of bond are examined in naming a mode's motion, so it may also stretch others.", "Stability away from Γ wasn't calculated.", "The remaining notes are on the crystal's structure and ground state.", "r²SCAN puts Cu's and Ag's filled d levels too high, so such a compound's gap is typically 0.6 to 1.1 eV too narrow, and can close."], "caution": "Some of these results are doubtful; see the notes after them.", "values": {"lines_allowed_by_symmetry": 21, "strongest_line_cm-1": 266, "strongest_line_percent_of_area": 33, "strongest_line_efficiency_1e-9_per_cm_per_sr": 480, "total_efficiency_1e-9_per_cm_per_sr": 1500, "lines": [{"frequency_cm-1": 20, "symmetry": "B2", "area_percent_of_strongest": null, "kinetic_energy_and_motion": "Ag 77%"}, {"frequency_cm-1": 41, "symmetry": "B3", "area_percent_of_strongest": null, "kinetic_energy_and_motion": "Ag 77%"}, {"frequency_cm-1": 54, "symmetry": "A", "area_percent_of_strongest": 17, "kinetic_energy_and_motion": "Ag 92%"}, {"frequency_cm-1": 67, "symmetry": "B1", "area_percent_of_strongest": 42, "kinetic_energy_and_motion": "Ag 47%, Se 24%, Al 19%"}, {"frequency_cm-1": 99, "symmetry": "B2", "area_percent_of_strongest": 9, "kinetic_energy_and_motion": "Se 43%, Ag 42%"}, {"frequency_cm-1": 99, "symmetry": "B3", "area_percent_of_strongest": 17, "kinetic_energy_and_motion": "Ag 58%"}, {"frequency_cm-1": 151, "symmetry": "B2", "area_percent_of_strongest": 18, "kinetic_energy_and_motion": "Se 75%, Ag 24%"}, {"frequency_cm-1": 157, "symmetry": "B1", "area_percent_of_strongest": 11, "kinetic_energy_and_motion": "Se 87%"}, {"frequency_cm-1": 170, "symmetry": "A", "area_percent_of_strongest": 51, "kinetic_energy_and_motion": "Se 89%"}, {"frequency_cm-1": 172, "symmetry": "B3", "area_percent_of_strongest": 1, "kinetic_energy_and_motion": "Al 35%, Se 30%, S 27%"}, {"frequency_cm-1": 198, "symmetry": "B2", "area_percent_of_strongest": 9, "kinetic_energy_and_motion": "S 50%, Al 26%"}, {"frequency_cm-1": 209, "symmetry": "B3", "area_percent_of_strongest": 14, "kinetic_energy_and_motion": "S 85%"}, {"frequency_cm-1": 220, "symmetry": "B1", "area_percent_of_strongest": 11, "kinetic_energy_and_motion": "S 91%"}, {"frequency_cm-1": 266, "symmetry": "A", "area_percent_of_strongest": 100, "kinetic_energy_and_motion": "S 78%, Al 17%"}, {"frequency_cm-1": 274, "symmetry": "B1", "area_percent_of_strongest": "<1", "kinetic_energy_and_motion": "Se 49%, S 27%, Al 25%; stretches Al–Se"}, {"frequency_cm-1": 350, "symmetry": "B2", "area_percent_of_strongest": "<1", "kinetic_energy_and_motion": "Al 75%, Se 25%; stretches Al–Se"}, {"frequency_cm-1": 368, "symmetry": "B3", "area_percent_of_strongest": "<1", "kinetic_energy_and_motion": "Al 88%; stretches Al–Se"}, {"frequency_cm-1": 387, "symmetry": "A", "area_percent_of_strongest": 2, "kinetic_energy_and_motion": "Al 77%, S 20%; stretches Al–S and Al–Se"}, {"frequency_cm-1": 410, "symmetry": "B1", "area_percent_of_strongest": "<1", "kinetic_energy_and_motion": "S 59%, Al 39%; stretches Al–S"}, {"frequency_cm-1": 418, "symmetry": "B2", "area_percent_of_strongest": "<1", "kinetic_energy_and_motion": "Al 70%, S 30%; stretches Al–S"}, {"frequency_cm-1": 429, "symmetry": "B3", "area_percent_of_strongest": "<1", "kinetic_energy_and_motion": "S 51%, Al 49%; stretches Al–S"}], "optical_modes_by_where_symmetry_allows_them": {"Raman": "4A", "Raman and infrared": "5B1 + 6B2 + 6B3"}, "mean_electronic_permittivity": 5.69}, "structure": {"cell": {"a": 5.763, "b": 5.96, "c": 10.63}, "sites": [["Ag", "4c", 0, 0.25, 0.1068], ["Al", "4c", 0, 0.25, 0.6213], ["Se", "4a", 0.2801, 0, 0.25], ["S", "4b", 0.25, 0.5515, 0]], "relaxed_in": "r²SCAN", "starting_structure": "a calculated one from the Open Quantum Materials Database"}, "ground_state": {"method": "r²SCAN", "program": "dft", "energy_above_hull_meV_per_atom": 4, "magnetic_order": "none"}, "notes_on_the_results": {"notes": ["Its lines under 50 cm⁻¹ aren't counted among the strongest, in the shares or in the efficiencies. They lie close to the laser's own line, and their areas go nearly as the inverse square of an unsure frequency. As calculated, and in percent of the strongest line above 50 cm⁻¹, those areas are 15 at 20 and 14 at 41 cm⁻¹.", "In the vibration at 266 cm⁻¹, with the largest move of an atom taken as 0.1 Å, the first-order changes of length include +0.02 Å for Al–S (2.27 Å long), +0.04 Å for Al–Se (2.39 Å long) and −0.07 Å for Ag–S (2.57 Å long).", "With a least direct gap of only 2.17 eV in r²SCAN, the Raman strengths are rough, and in our test a gap of 1.2 eV gave ZnO the wrong strongest line. They grow fast as a gap narrows, so any error in the gap shows in them, and a laser of 2.33 eV that is near the real gap, or above it, gives other strengths, by resonance.", "Polar modes are given at their transverse frequencies, with only the Raman area that is scattered within about 15 cm⁻¹ of those. Their longitudinal and oblique waves scatter at other frequencies, up to 468 cm⁻¹, and are left out of the lines, the total and the shares."]}, "run_times": {"this_property": ["r²SCAN DFPT Γ-point phonons, permittivity and Born charges with their ground state (8 atoms, 75 k-points, further k-points of its own for the field's response): 35 s on 16 vCPUs (AMD EPYC).", "r²SCAN DFPT Raman tensors and χ⁽²⁾ with their ground state (8 atoms, 4×4×4 k-mesh, 7×7×7 k-mesh for the density and further k-points of its own for the field's response): 1.7 min on 16 vCPUs (AMD EPYC).", "Together these used 37 vCPU-minutes."]}}